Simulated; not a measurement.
{"formula": "C3H5N3O8", "space_group": "Cmc2_1", "property": "band gap", "method": {"name": "HSE06, without phonons or spin–orbit coupling, but for the values that name the coupling", "program": "dft", "known_error": "In our tests on crystals of molecules or rare-gas atoms, HSE06's gap was 2 to 4.6 eV narrower than our G₀W₀'s and 3.8 narrower than one measured band gap, though 0.3 above one edge of absorption."}, "notes": ["Coordinates of k are in the reciprocal axes of the conventional cell."], "structure": {"cell": {"a": 13.913, "b": 9.367, "c": 5.669}, "sites": [["C", "4a", 0, 0.2282, 0], ["C", "8b", 0.088, 0.3018, 0.1023], ["H", "4a", 0, 0.1133, 0.0277], ["H", "8b", 0.0888, 0.4142, 0.054], ["H", "8b", 0.087, 0.2917, 0.2935], ["O", "4a", 0, 0.1443, 0.6097], ["O", "4a", 0, 0.3728, 0.6627], ["O", "8b", 0.1587, 0.0668, 0.2616], ["O", "8b", 0.177, 0.2497, 0.0093], ["O", "8b", 0.2088, 0.4064, 0.5618], ["N", "4a", 0, 0.2496, 0.7353], ["N", "8b", 0.2115, 0.1243, 0.1238]], "relaxed_in": "r²SCAN+rVV10", "starting_structure": "a measured one from the Crystallography Open Database"}, "values": {"band_gap_eV": 5.57, "gap_type": "indirect", "valence_top_at": "zone-boundary point k = (1, 0, 0.5)", "conduction_bottom_at": "zone-boundary point k = (0, 0, 0.5)", "least_direct_gap_eV": 5.61, "least_direct_gap_at": "zone-boundary point k = (0, 0, 0.5)", "band_gap_with_spin_orbit_eV": 5.57}, "ground_state": {"method": "r²SCAN+rVV10", "program": "dft", "energy_above_hull_meV_per_atom": 747, "band_gap_eV": 4.05, "magnetic_order": "none"}, "notes_on_the_results": {"notes": ["Spin–orbit coupling doesn't change the gap in r²SCAN on this structure, and so is taken not to change HSE06's.", "The remaining notes are on the crystal's structure and ground state.", "Its volume ends 7% smaller than in the measured structure from which it began. The calculation leaves out thermal and zero-point expansion."]}, "run_times": {"this_property": ["HSE06 single point with band energies (38 atoms, 16 k-points, bands at 2 k-points): 24 s on 16 vCPUs (AMD EPYC).", "r²SCAN single point (38 atoms, 32 k-points): 15 s on 4 vCPUs (AMD EPYC).", "r²SCAN single point (38 atoms, 120 k-points): 12 s on 16 vCPUs (AMD EPYC).", "r²SCAN single point with band energies, 2 runs (38 atoms, 32 k-points): 10 s (bands at 31 k-points) and 15 s (bands at 59 k-points) on 16 vCPUs (AMD EPYC).", "r²SCAN+SOC single point with band energies (38 atoms, 32 k-points, with a search for the band edges over many further k-points): 84 s on 16 vCPUs (AMD EPYC).", "Together these used 40 vCPU-minutes.", "Of these, the runs added for a study of the band edges with spin–orbit coupling (methods run: r²SCAN, r²SCAN+SOC) used 33 vCPU-minutes.", "A calculation may also rest on runs that weren't added for it."]}}